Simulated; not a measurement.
{"molecule": "BH(NH2)", "what": "The cross section and rate for the ionisation of amidohydridoboron by electrons, with its polarisability, in the gas", "formula": "H3BN", "ligands": {"NH2": "amido"}, "about": "Each species is calculated as one molecule in vacuum, in its lowest form found. Molecules are chosen to fill series, and some have never been made.", "series": ["The ions of MH(NH2), in the gas", "The ions of B(NH2)X, in the gas", "The ions of BHX, in the gas", "The ions of BHₙ(NH2), in the gas", "The ions of BH₂₋ₙ(NH2)ₙ, in the gas", "The ions of BH(NH2)ₙ, in the gas"], "method": {"structure": "The lowest form found of the neutral, a doublet, from starts that the learned potential OrbMol-v2 proposed. It was relaxed in ωB97X-D3(BJ), in PySCF.", "cross_section": "The binary-encounter-Bethe (BEB) model of Kim and Rudd (Phys. Rev. A 50, 3954), a formula with no fitted constant, on the binding and kinetic energies of Hartree–Fock orbitals from PySCF 2.15.1. Those are in def2-TZVP. The level with the largest share (100%) of the orbital that ωB97X-D3(BJ)'s ion lacks is moved to ωB97M-V's vertical ionisation energy, as is any that lies above that, and the others keep Hartree–Fock's energies, which are often too deep. The rates depend strongly on those levels, so they're rougher than the peak. It's the total over all the ions that a collision gives, but leaves out excitation followed by autoionisation. Orbitals of like energies are listed together.", "on_G₀W₀'s_levels": "The same sum, on ωB97X-D3(BJ)'s orbitals in that basis, with their binding energies from PySCF's G₀W₀ (density-fitted, by analytic continuation), and with no level moved. Each estimates a band of the photoelectron spectrum, without spin–orbit coupling, though beyond about 20 eV a real band often breaks up into satellites. Levels that DFT puts deeper than 40 eV only keep DFT's energies, and are marked so. A level's make-up is Löwdin's, in the free atoms' orbitals. Each spin has levels of its own, which only roughly stand for the ion's multiplets.", "dipole_and_polarisability": "ωB97M-V without its VV10 term, in PySCF, with all electrons in x2c-TZVPPall and diffuse functions. The polarisability is the electronic part alone, from the dipole in small static fields."}, "checks_against_measurements": ["On 13 measured peak cross sections of main-group molecules (etchants, CO2 and halides of Si, Ga, Ge and Sn), BEB on Hartree–Fock's levels is off by a mean of 1.54 Å² (20.6%), and it misses the limits that were set beforehand (20% in values, 50% in their differences, and 85% of those with the right sign). Its mean signed error is -9.8%, and its largest is 3.71 Å². Its differences between related molecules are 38% off, and 10 of the 11 that are clearly not zero have the right sign. On those 13, BEB on G₀W₀'s levels is off by 22.7%, and misses the limits too. On 7 more (alcohols, oxides of nitrogen and C2H2), which are too few to judge, the two are off by 12.5% and 20.6%, or 16.1% and 19.5% with a rough value for SiMe4.", "The rates, and the cross sections away from the peak, aren't checked.", "On 240 measured photoelectron bands up to 20 eV, of 50 small closed-shell molecules with no metal (matched in order), G₀W₀ is off by a mean of 0.24 eV (1.6%) and at most 1.0 eV, which passes the limit of 3% that was set beforehand. On 58 measured first bands of closed shells, many with heavy atoms, G₀W₀ is off by a mean of 0.15 eV (1.3%) and at most 0.5 eV, which passes the limit of 3% that was set beforehand. Radicals' aren't checked.", "On 16 measured polarisabilities (of hydrides, halides, three metallocenes and OsO4), ωB97M-V is off by a mean of 0.31 Å³ (3.6%), which passes the limit of 6% that was set beforehand, as do its trends. It had no case like this one, so this counts as unchecked."], "vertical_ionisation_energy_eV": {"ωB97M-V": 7.92, "PBE0-D3(BJ)": 8.19, "r²SCAN-D4": 8.26, "B2GP-PLYP-D3(BJ)": 8.05, "CCSD(T)": 8.05}, "Hartree–Fock_orbitals_[binding_eV,kinetic_eV,electrons]": [[8.8, 23.1, 1, "moved to the ionisation energy"], [12.1, 36.8, 1], [12.3, 38.8, 1], [14.3, 24.7, 1], [15.0, 27.0, 1], [18.4, 37.3, 1], [18.8, 34.7, 1], [19.0, 38.7, 1], [19.7, 38.3, 1], [31.8, 51.2, 2], [206.8, 296.7, 2], [423.5, 601.8, 2]], "BEB_cross_section_Å²": {"8 eV": 0.0101, "10 eV": 0.296, "12 eV": 0.557, "15 eV": 1.09, "20 eV": 2.08, "30 eV": 3.61, "50 eV": 4.8, "70 eV": 5.01, "100 eV": 4.82, "200 eV": 3.77, "500 eV": 2.2, "1000 eV": 1.33}, "its_peak": {"eV": 70, "Å²": 5.01}, "BEB_rate_coefficient_for_Maxwellian_electrons_m³_per_s": {"kT = 2 eV": {"value": 3.1e-16, "with_the_methods'_highest_and_lowest_ionisation_energies": [2.6e-16, 3.1e-16]}, "kT = 3 eV": {"value": 1.8e-15, "with_the_methods'_highest_and_lowest_ionisation_energies": [1.5e-15, 1.8e-15]}, "kT = 5 eV": {"value": 8.8e-15, "with_the_methods'_highest_and_lowest_ionisation_energies": [8.1e-15, 8.8e-15]}, "kT = 10 eV": {"value": 3.9e-14, "with_the_methods'_highest_and_lowest_ionisation_energies": [3.7e-14, 3.9e-14]}}, "on_G₀W₀'s_levels": {"G₀W₀_levels_[binding_eV,kinetic_eV,electrons,make-up]": [[8.2, 23.5, 1, "66% B 2p"], [11.7, 38.6, 2, "83% N 2p"], [13.8, 25.9, 1, "47% H 1s, 25% B 2p"], [14.3, 27.3, 1, "44% H 1s, 24% B 2p"], [17.8, 37.6, 2, "66% N 2p, 25% H 1s"], [18.1, 38.5, 2, "60% N 2p, 20% H 1s"], [28.0, 52.1, 2, "61% N 2s, 23% H 1s"], [186.5, 296.2, 2, "99% B 1s", "DFT's"], [392.4, 601.3, 2, "100% N 1s", "DFT's"]], "BEB_cross_section_Å²": {"10 eV": 0.237, "12 eV": 0.504, "15 eV": 1.1, "20 eV": 2.19, "30 eV": 3.8, "50 eV": 5.05, "70 eV": 5.26, "100 eV": 5.06, "200 eV": 3.96, "500 eV": 2.3, "1000 eV": 1.39}, "its_peak": {"eV": 70, "Å²": 5.26}, "BEB_rate_coefficient_for_Maxwellian_electrons_m³_per_s": {"kT = 2 eV": 2.8e-16, "kT = 3 eV": 1.7e-15, "kT = 5 eV": 8.8e-15, "kT = 10 eV": 4e-14}, "agreement": "Its first level, at 8.19 eV, is 3% above ωB97M-V's vertical ionisation energy. Its peak is 5% above that on Hartree–Fock's levels, and its rate at kT = 3 eV is 5% below theirs."}, "in_ωB97M-V": {"dipole_moment_D": 2.27, "mean_polarisability_Å³": 4.46}, "atoms_in_ωB97X-D3(BJ)_Å": "B 0.000 0.000 0.000; H 0.207 -0.915 -0.744; N -0.969 0.966 -0.182; H -1.120 1.725 0.462; H -1.597 0.982 -0.974", "run_times": ["ωB97X-D3(BJ) relaxations of a neutral species, with its vibrations, and its single points in four functionals and with spin–orbit coupling, and its ions at that structure, its Hartree–Fock orbitals and its dipole in small fields, in PySCF (5 atoms): 85 s on 4 vCPUs (AMD EPYC).", "ωB97X-D3(BJ) single points of a neutral and its cation, with the neutral's Hartree–Fock orbitals and G0W0 levels, in PySCF (5 atoms): 11 s on 4 vCPUs (AMD EPYC)."]}